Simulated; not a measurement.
{"formula": "CsTe4", "space_group": "P2_1/c", "property": "band gap", "method": {"name": "HSE06, without phonons or spin–orbit coupling, but for the values that name the coupling", "program": "dft", "known_error": "In our tests on 27 semiconductors to which it gave under 1 eV, HSE06 missed the measured gap by 0.2 eV on average."}, "notes": ["The change that spin–orbit coupling makes to the gap is from HSE06 made self-consistent with it.", "In our tests on 16 gaps under 4 eV, HSE06 with the coupling was 0.2 eV narrower than measured on average, and it can be 1 eV narrower in an ionic crystal.", "Coordinates of k are in the reciprocal axes of the conventional cell."], "values": {"band_gap_eV": 0.9, "gap_type": "direct", "valence_top_at": "zone-boundary point k = (0.5, 0, 0)", "conduction_bottom_at": "zone-boundary point k = (0.5, 0, 0)", "least_direct_gap_eV": 0.9, "band_gap_with_spin_orbit_eV": 0.77, "least_direct_gap_with_spin_orbit_eV": 0.77}, "structure": {"cell": {"a": 7.907, "b": 7.283, "c": 14.117, "beta": 94.49}, "sites": [["Cs", "4e", 0.1423, 0.1214, 0.3486], ["Te", "4e", 0.1226, 0.6133, 0.4644], ["Te", "4e", 0.3427, 0.5168, 0.2117], ["Te", "4e", 0.3779, 0.559, 0.6248], ["Te", "4e", 0.4581, 0.1936, 0.567]], "relaxed_in": "r²SCAN+rVV10", "starting_structure": "a calculated one from the Materials Project"}, "ground_state": {"method": "r²SCAN+rVV10", "program": "dft", "energy_above_hull_meV_per_atom": 0, "band_gap_eV": 0.62, "band_gap_with_spin_orbit_eV": 0.52, "magnetic_order": "none"}, "run_times": {"this_property": ["HSE06 single point with band energies, 2 runs (20 atoms): 18 s (9 k-points, bands at 1 k-point) and 60 s (12 k-points, bands at 8 k-points) on 32 vCPUs (AMD EPYC).", "HSE06+SOC single point with band energies (20 atoms, 9 k-points, bands at 1 k-point): 3.2 min on 32 vCPUs (AMD EPYC).", "Together these used 2.4 vCPU-hours."]}}